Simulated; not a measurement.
{"formula": "CaSn2S4", "space_group": "Ama2", "property": "Mössbauer parameters", "of": {"nucleus": "119Sn"}, "method": {"name": "r²SCAN+rVV10", "program": "dft", "known_error": "In our tests its isomer shifts missed 27 measured ones by 0.12 mm/s on average, and its splittings were typically a quarter off, and too large for tin(II)."}, "notes": ["The parameters are for atoms at rest. Velocities are for the γ ray of 23.87 keV. The splitting has the sign of eQVzz, for the excited level's tabulated quadrupole moment Q of −132 mb (Stone, IAEA, INDC(NDS)-0833, 2021). A site's number counts its element's sites in the structure's order.", "The isomer shift is against CaSnO₃ or SnO₂, from the density at the nucleus by a straight line that is fitted to the measured shifts of 27 sites. How well it ranks similar crystals hasn't been tested.", "Spin–orbit coupling is left out, which can move the gradients at and beside Sn. In our tests it moved some heavy elements' by next to nothing, and Bi's in Bi₂Se₃ by over half.", "The remaining notes are on the crystal's structure and ground state.", "The gap in r²SCAN+rVV10 is typically 20 to 30% too narrow, by our tests."], "values": {"sites": {"Sn1": {"isomer_shift_mm_per_s": 3.71, "quadrupole_splitting_mm_per_s": -1.06, "Vzz_1e21_V_per_m2": 11.8, "asymmetry": 0.74, "Vzz_axis": "along a"}, "Sn2": {"isomer_shift_mm_per_s": 1.33, "quadrupole_splitting_mm_per_s": -0.35, "Vzz_1e21_V_per_m2": 3.96, "asymmetry": 0.7, "Vzz_axis": "towards a neighbouring S"}}, "mean_isomer_shift_mm_per_s": 2.52}, "structure": {"cell": {"a": 9.545, "b": 9.908, "c": 7.206}, "sites": [["Ca", "4a", 0, 0, 0], ["Sn", "4b", 0.25, 0.192, 0.4576], ["Sn", "4b", 0.25, 0.279, 0.9694], ["S", "4b", 0.25, 0.0643, 0.8044], ["S", "4b", 0.25, 0.4686, 0.7623], ["S", "8c", 0.0452, 0.2679, 0.1585]], "relaxed_in": "r²SCAN+rVV10", "starting_structure": "a calculated one from the Open Quantum Materials Database"}, "ground_state": {"method": "r²SCAN+rVV10", "program": "dft", "energy_above_hull_meV_per_atom": 81, "magnetic_order": "none"}, "notes_on_the_results": {"notes": ["By Löwdin's projections, Sn1's valence shell holds 1.86 s and 1.62 p electrons, of which the p orbital along the axis of Vzz holds 0.49 electrons, and the two across it 0.57 each on average; Sn2's valence shell holds 1.16 s and 2.00 p electrons, of which the p orbital along the axis of Vzz holds 0.66 electrons, and the two across it 0.67 each on average. These counts move charge from anions to cations, so they compare only between sites with like neighbours, and to about 0.03 electron. In our tests an imbalance of under 0.2 electron followed the gradient poorly. In a few test crystals an s electron was worth about +3.6 mm/s of shift, and a p electron −0.4."]}, "run_times": {"this_property": ["r²SCAN+rVV10 single point with electric field gradients (14 atoms, 100 k-points): 31 s on 4 vCPUs (AMD EPYC).", "r²SCAN+rVV10 single point (14 atoms, 100 k-points): 37 s on 4 vCPUs (AMD EPYC).", "Together these used 4.5 vCPU-minutes."]}}